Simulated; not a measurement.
{"formula": "BaPb2IF5", "space_group": "P4/nmm", "property": "spin–orbit splittings at the band edges", "method": {"name": "r²SCAN with spin–orbit coupling", "program": "dft", "known_error": "In our tests on 11 semiconductors with no atom heavier than tellurium, r²SCAN's split-off energies were typically 5% under the measured ones (in Carrier and Wei, arXiv:cond-mat/0403409), while its gaps are usually too narrow, and its spin splittings have had only one test against measurement (Sakano et al., arXiv:1205.3005)."}, "notes": ["The bands, and so the gap, were made self-consistent with spin–orbit coupling, with no atom moved.", "The crystal has an inversion, which with time reversal keeps every level twofold, so no band's spins are split.", "Coordinates of k are in the reciprocal axes of the conventional cell.", "The remaining notes are on the crystal's structure and ground state.", "Without spin–orbit coupling, the gap in r²SCAN of a halide of Tl or Pb is typically about 10% too narrow.", "With spin–orbit coupling a gap in r²SCAN is usually too narrow, so it needn't be nearer the real one than the gap without."], "structure": {"origin_choice": 2, "cell": {"a": 6.05, "c": 10.006}, "sites": [["Ba", "2a", 0.75, 0.25, 0], ["Pb", "2c", 0.25, 0.25, 0.2629], ["Pb", "2c", 0.25, 0.25, 0.6961], ["I", "2b", 0.75, 0.25, 0.5], ["F", "2c", 0.25, 0.25, 0.0344], ["F", "8j", 0.0141, 0.0141, 0.8222]], "relaxed_in": "r²SCAN", "starting_structure": "a calculated one from the Materials Project"}, "values": {"r²SCAN_gap_without_the_coupling_eV": 3.42, "r²SCAN_gap_with_the_coupling_eV": 2.95, "valence_top_at": "A", "conduction_bottom_at": "near k = (0.04, 0, 0)", "valence_spin_splitting_meV": 0, "valence_spin_splitting_coefficient_α_eV_Å": 0, "conduction_spin_splitting_meV": 0, "conduction_spin_splitting_coefficient_α_eV_Å": 0}, "ground_state": {"method": "r²SCAN", "program": "dft", "energy_above_hull_meV_per_atom": 0, "magnetic_order": "none"}, "notes_on_the_results": {"notes": ["Without the coupling, neither edge is a threefold level that lies clear of the other bands, so no split-off energy is given."]}, "run_times": {"this_property": ["r²SCAN+SOC single point with band energies (18 atoms, 36 k-points, with a search for the band edges over many further k-points): 17 s on 16 vCPUs (AMD EPYC)."]}}